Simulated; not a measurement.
{"formula": "Ta2Nb10InSn3", "space_group": "Pmmm", "property": "Bader charges", "method": {"name": "r²SCAN, with Bader's analysis of the density", "program": "our DFT code", "known_error": "In our tests on over 100 crystals, our DFT code's and VASP's mean charges of an element differed by 0.01 e in the median, and by about 0.3 e at most, in perchlorates, where our DFT code's match a calculation with all the electrons."}, "notes": ["Sites are numbered by element in the order of the structure's list, and are given only where an element's atoms differ by 0.05 e or more.", "A Bader charge is not an oxidation state: in a salt it's usually smaller, and in an alloy it also counts how the atoms share the space.", "Our own script averages the atoms' charges, and gives any maximum of the density on a bond between two like atoms of a non-metal or metalloid to those atoms.", "Electrons between the atoms, as in an electride, count as an atom's unless the density has a maximum there.", "The values leave out spin–orbit coupling."], "structure": {"cell": {"a": 5.286, "b": 5.371, "c": 10.516}, "sites": [["Ta", "2m", 0, 0.2504, 0], ["Nb", "2n", 0, 0.2513, 0.5], ["Nb", "2s", 0.5, 0, 0.1238], ["Nb", "2s", 0.5, 0, 0.3782], ["Nb", "4x", 0.2408, 0.5, 0.2483], ["In", "1h", 0.5, 0.5, 0.5], ["Sn", "1f", 0.5, 0.5, 0], ["Sn", "2q", 0, 0, 0.25]], "relaxed_in": "r²SCAN", "starting_structure": "a calculated one, made by putting other elements into a structure from the Materials Project or the Crystallography Open Database and relaxing it with the learned potential PET-OMat"}, "values": {"mean_charges_e": {"Ta": 0.24, "Nb": 0.32, "In": -0.8, "Sn": -0.95}, "charges_of_unlike_sites_e": {"Nb1": 0.32, "Nb2": 0.36, "Nb3": 0.27, "Nb4": 0.32}, "mean_basin_volumes_Å3": {"Ta": 18.1, "Nb": 17.5, "In": 20.8, "Sn": 22.0}}, "ground_state": {"method": "r²SCAN", "program": "our DFT code", "energy_above_hull_meV_per_atom": 33, "magnetic_order": "none"}, "run_times": {"this_property": ["Our DFT code, r²SCAN single point with Bader charges (16 atoms, 294 k-points): 19 s on 16 vCPUs (AMD EPYC)."]}}